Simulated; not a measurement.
{"material": "PtBi on Si(001)", "family": "metallic compounds on silicon and germanium", "design": {"semiconductor": "Si", "face": "(001)", "contact": "PtBi"}, "name": "PtBi on Si(001)", "semiconductor": "Si", "semiconductor_face": "(001)", "contact": "PtBi", "contact_structure": "relaxed from COD 9008911", "contact_space_group": "P6_3/mmc", "spin": "none, so any magnetic order is left out", "terminating_element": null, "segregated_element": null, "method": "Periodic cells of alternating semiconductor and contact, each with two interfaces and its own orientation of the contact, which takes the strain. The learned potential PET-MAD chose each cell's endings and arrangement. Our DFT code then relaxed all but the semiconductor's middle in r²SCAN (PAW, 480 eV). A barrier joins r²SCAN's Fermi level to the bulk's HSE06 band edges through the electrostatic potential in that middle, with spin–orbit coupling in the valence edge. It and the interface energy are means of the cell's two interfaces. The interface energy is against the bulk semiconductor and the strained contact, whose strain energy is the learned potential's, at the chemical potentials given, which are in the middle of any range that is left free, and against the pure element for any added atoms. That with no reservoir has each cell at the potentials that favour it least, of those that the two crystals allow. A relaxation has settled once its forces are under 0.12 eV/Å and the next step promises under 0.03 eV, or once they are under 0.35 eV/Å and two steps have gained under 0.03 eV.", "check_against_measurements": {"summary": "This method failed its comparison with measurements on such contacts. Against published barriers of 12 compound contacts on Si and Ge, half of them sputtered nitrides and most with one reading, it was 0.30 eV off (root mean square). The difference between two contacts was 0.36 eV off, which is worse than the 0.26 eV of predicting none, and had the right sign in only 7 of 18 pairs that differ by 0.2 eV or more. Three of the nitrides, including the worst miss, had an amorphous layer at the interface, which the calculation lacks, but it fails without them too. SiGe and interface energies are unchecked. So these values are this method's, and aren't known to be a real contact's.", "properties": {}}, "notes": ["every interface is clean and at 0 K; the search lets the outer 3 to 4 Å of each crystal mix, which for a reactive metal can take up most or all of the contact, as that may be only 11 Å thick", "the search is short and can miss the lowest arrangement, and the barriers have no image lowering or band bending", "the k-mesh is shifted to leave out the zone's centre, so states at a band's very edge aren't sampled; a negative barrier means that the Fermi level lies in the band, and its size is rough", "VASP supplied the band edges' small steps from the k-mesh to the true extrema, and the spin–orbit shift"], "caution": "Some of these results are doubtful; see the notes after them.", "electron_barrier_eV": 0.69, "hole_barrier_eV": 0.43, "hse06_band_gap_eV": 1.12, "interface_energy_J_per_m2": 0.01, "interface_energy_with_no_reservoir_J_per_m2": 0.22, "values_are": "means over the cells", "cells_without_a_result": 0, "barrier_standard_error_eV": 0.07, "barrier_standard_error_is": "from the 0.14 eV by which such a contact's cells usually scatter", "chemical_potentials_against_the_elements_eV": {"Si": 0.0, "Pt": -0.28, "Bi": -0.28}, "cells": [{"contact_face": "(10-10)", "contact_strains_percent": [-1.9, -6.8], "area_angstrom2": 88.8, "formula": "Bi24Pt34Si107", "electron_barrier_eV": 0.75, "hole_barrier_eV": 0.37, "interface_energy_J_per_m2": -0.33, "rough_electron_barriers_at_the_semiconductors_upper_and_lower_faces_from_the_field_in_its_middle_eV": [0.85, 0.66], "k_mesh": [6, 2, 1], "largest_force_eV_per_angstrom": 0.119, "relaxation_settled": true, "thickest_mixed_layer_angstrom": 2.6, "contact_atoms": 58, "contact_atoms_over_3.6_angstrom_from_the_semiconductors": 29, "structure_from_the_learned_potential": {"lattice_angstrom": [[3.846, 3.846, 0.0], [-11.539, 11.539, 0.0], [1.837, 0.502, 37.959]], "species": ["Bi", "Bi", "Bi", "Bi", "Bi", "Bi", "Bi", "Bi", "Pt", "Pt", "Si", "Si", "Pt", "Pt", "Pt", "Si", "Pt", "Si", "Pt", "Pt", "Si", "Si", "Si", "Si", "Pt", "Si", "Si", "Si", "Si", "Si", "Si", "Si", "Si", "Si", "Si", "Si", "Si", "Si", "Si", "Si", "Si", "Si", "Si", "Si", "Si", "Si", "Si", "Si", "Si", "Si", "Si", "Si", "Si", "Si", "Si", "Si", "Si", "Si", "Si", "Si", "Si", "Si", "Si", "Si", "Si", "Si", "Si", "Si", "Si", "Si", "Si", "Si", "Si", "Si", "Si", "Si", "Si", "Si", "Si", "Si", "Si", "Si", "Si", "Si", "Si", "Si", "Si", "Si", "Si", "Si", "Si", "Si", "Si", "Si", "Si", "Si", "Si", "Si", "Si", "Si", "Si", "Si", "Si", "Si", "Si", "Si", "Si", "Si", "Si", "Si", "Si", "Si", "Si", "Si", "Pt", "Pt", "Pt", "Si", "Pt", "Si", "Si", "Si", "Si", "Si", "Si", "Si", "Pt", "Si", "Pt", "Si", "Pt", "Pt", "Pt", "Bi", "Bi", "Bi", "Bi", "Bi", "Bi", "Bi", "Bi", "Pt", "Pt", "Pt", "Pt", "Pt", "Pt", "Pt", "Pt", "Bi", "Bi", "Bi", "Bi", "Bi", "Bi", "Bi", "Bi", "Pt", "Pt", "Pt", "Pt", "Pt", "Pt", "Pt", "Pt"], "cartesian_positions_angstrom": [[-6.031, 13.33, -15.11], [2.646, 4.769, -15.177], [-3.06, 10.448, -15.197], [-0.165, 7.688, -15.307], [-0.819, 4.363, -14.307], [-3.29, 7.039, -14.222], [-6.484, 9.984, -13.839], [-9.557, 12.977, -13.741], [-4.027, 9.326, -12.696], [-4.972, 5.234, -12.737], [-5.985, 12.858, -12.264], [2.426, 4.103, -12.334], [-7.943, 11.513, -11.798], [-1.266, 6.325, -11.988], [-7.638, 8.136, -11.736], [-5.319, 7.479, -11.823], [-10.815, 11.21, -11.671], [-2.9, 4.581, -11.785], [0.178, 3.746, -11.694], [-2.242, 2.406, -11.465], [-2.626, 8.159, -11.101], [0.074, 1.725, -10.471], [-7.7, 13.3, -10.238], [-3.94, 10.123, -10.296], [-3.774, 6.216, -10.308], [-7.707, 9.849, -10.142], [-0.104, 5.384, -10.012], [-5.703, 5.797, -8.992], [-9.653, 13.418, -8.91], [-1.837, 1.883, -8.897], [-5.795, 13.45, -8.808], [-5.758, 9.711, -8.839], [-2.059, 5.742, -8.746], [-5.754, 7.722, -7.546], [1.921, 3.807, -7.533], [-9.643, 11.542, -7.484], [-1.902, 7.739, -7.501], [-1.932, 3.777, -7.462], [-5.751, 11.564, -7.418], [-7.653, 7.7, -6.118], [-7.709, 11.541, -6.116], [-3.851, 3.842, -6.111], [-3.84, 7.7, -6.149], [-11.559, 11.537, -6.126], [0.01, 3.842, -6.134], [-7.693, 9.616, -4.76], [-7.693, 13.462, -4.76], [-3.846, 5.77, -4.76], [-3.846, 9.616, -4.76], [0.0, 1.923, -4.76], [0.0, 5.77, -4.76], [-5.77, 5.77, -3.4], [-5.77, 9.616, -3.4], [-1.923, 1.923, -3.4], [-1.923, 5.77, -3.4], [-9.616, 9.616, -3.4], [-9.616, 13.462, -3.4], [-5.77, 7.693, -2.04], [-5.77, 11.539, -2.04], [-1.923, 3.846, -2.04], [-1.923, 7.693, -2.04], [-9.616, 11.539, -2.04], [1.923, 3.846, -2.04], [-3.846, 3.846, -0.68], [-3.846, 7.693, -0.68], [-11.539, 11.539, -0.68], [0.0, 3.846, -0.68], [-7.693, 7.693, -0.68], [-7.693, 11.539, -0.68], [-3.846, 5.77, 0.68], [-3.846, 9.616, 0.68], [0.0, 1.923, 0.68], [0.0, 5.77, 0.68], [-7.693, 9.616, 0.68], [-7.693, 13.462, 0.68], [-1.923, 1.923, 2.04], [-1.923, 5.77, 2.04], [-9.616, 9.616, 2.04], [-9.616, 13.462, 2.04], [-5.77, 5.77, 2.04], [-5.77, 9.616, 2.04], [-1.923, 3.846, 3.4], [-1.923, 7.693, 3.4], [-9.616, 11.539, 3.4], [1.923, 3.846, 3.4], [-5.77, 7.693, 3.4], [-5.77, 11.539, 3.4], [-11.539, 11.539, 4.76], [0.0, 3.846, 4.76], [-7.693, 7.693, 4.76], [-7.693, 11.539, 4.76], [-3.846, 3.846, 4.76], [-3.846, 7.693, 4.76], [0.016, 1.925, 6.174], [0.032, 5.755, 6.104], [-7.77, 9.623, 6.134], [-7.706, 13.445, 6.219], [-3.784, 5.788, 6.048], [-3.875, 9.611, 6.096], [-5.712, 5.826, 7.315], [-1.89, 5.798, 7.428], [-5.837, 9.578, 7.434], [1.906, 5.706, 7.518], [1.896, 1.928, 7.643], [-9.61, 9.579, 7.653], [-1.828, 7.802, 8.664], [-2.028, 3.856, 8.74], [-5.817, 7.642, 8.768], [-5.631, 11.36, 8.915], [-9.737, 11.523, 9.062], [1.983, 3.882, 9.074], [-3.78, 8.162, 9.812], [-0.182, 3.988, 10.103], [-3.865, 4.392, 10.123], [-7.655, 11.031, 10.258], [-3.657, 10.678, 10.306], [3.757, 3.868, 10.717], [-7.582, 13.124, 11.33], [-3.376, 6.357, 11.438], [-7.57, 8.925, 11.531], [-0.674, 2.226, 11.594], [-5.662, 10.705, 11.629], [-1.136, 5.393, 11.744], [-9.511, 11.186, 11.832], [-5.672, 6.707, 11.952], [-3.391, 8.762, 12.236], [-0.85, 7.677, 12.242], [1.03, 6.183, 12.702], [-5.743, 12.763, 12.816], [2.572, 3.392, 12.82], [-5.665, 8.859, 13.141], [0.285, 3.914, 13.228], [-8.516, 12.623, 13.488], [0.459, 1.342, 14.564], [-2.371, 4.389, 14.552], [-7.846, 10.053, 14.788], [-4.844, 6.918, 14.994], [-4.631, 10.516, 15.8], [-1.782, 7.65, 15.847], [-7.463, 13.365, 15.99], [1.087, 4.676, 15.934], [-0.265, 0.402, 17.26], [-3.184, 3.332, 17.149], [-6.143, 6.224, 17.381], [-8.895, 9.075, 17.357], [1.66, 2.298, 17.347], [-1.278, 5.256, 17.283], [-4.214, 8.207, 17.404], [-6.939, 10.987, 17.438], [-9.392, 11.476, 18.808], [-0.793, 2.806, 18.611], [-3.674, 5.723, 18.636], [-6.573, 8.602, 18.848], [2.67, 3.265, 19.918], [-0.264, 6.202, 19.808], [-3.243, 9.12, 19.972], [-6.09, 11.972, 20.046], [-1.696, 1.873, 21.222], [-4.603, 4.783, 21.148], [-7.518, 7.648, 21.418], [-10.405, 10.526, 21.501], [0.219, 3.756, 21.134], [-2.675, 6.676, 21.194], [-5.606, 9.599, 21.541], [-8.459, 12.453, 21.556]]}, "structure_relaxed_in_r2scan": {"lattice_angstrom": [[3.846, 3.846, 0.0], [-11.539, 11.539, 0.0], [1.822, 0.536, 37.916]], "species": ["Bi", "Bi", "Bi", "Bi", "Bi", "Bi", "Bi", "Bi", "Pt", "Pt", "Si", "Si", "Pt", "Pt", "Pt", "Si", "Pt", "Si", "Pt", "Pt", "Si", "Si", "Si", "Si", "Pt", "Si", "Si", "Si", "Si", "Si", "Si", "Si", "Si", "Si", "Si", "Si", "Si", "Si", "Si", "Si", "Si", "Si", "Si", "Si", "Si", "Si", "Si", "Si", "Si", "Si", "Si", "Si", "Si", "Si", "Si", "Si", "Si", "Si", "Si", "Si", "Si", "Si", "Si", "Si", "Si", "Si", "Si", "Si", "Si", "Si", "Si", "Si", "Si", "Si", "Si", "Si", "Si", "Si", "Si", "Si", "Si", "Si", "Si", "Si", "Si", "Si", "Si", "Si", "Si", "Si", "Si", "Si", "Si", "Si", "Si", "Si", "Si", "Si", "Si", "Si", "Si", "Si", "Si", "Si", "Si", "Si", "Si", "Si", "Si", "Si", "Si", "Si", "Si", "Si", "Pt", "Pt", "Pt", "Si", "Pt", "Si", "Si", "Si", "Si", "Si", "Si", "Si", "Pt", "Si", "Pt", "Si", "Pt", "Pt", "Pt", "Bi", "Bi", "Bi", "Bi", "Bi", "Bi", "Bi", "Bi", "Pt", "Pt", "Pt", "Pt", "Pt", "Pt", "Pt", "Pt", "Bi", "Bi", "Bi", "Bi", "Bi", "Bi", "Bi", "Bi", "Pt", "Pt", "Pt", "Pt", "Pt", "Pt", "Pt", "Pt"], "cartesian_positions_angstrom": [[-5.972, 13.351, -15.078], [2.7, 4.754, -15.137], [-3.035, 10.41, -15.186], [-0.156, 7.64, -15.292], [-0.766, 4.268, -14.259], [-3.279, 7.027, -14.23], [-6.469, 10.028, -13.813], [-9.525, 12.984, -13.79], [-4.018, 9.285, -12.663], [-4.982, 5.229, -12.738], [-5.974, 12.882, -12.232], [2.409, 4.074, -12.332], [-7.959, 11.597, -11.761], [-1.273, 6.302, -11.997], [-7.656, 8.104, -11.743], [-5.335, 7.472, -11.84], [-10.855, 11.217, -11.614], [-2.9, 4.569, -11.816], [0.184, 3.736, -11.607], [-2.248, 2.403, -11.442], [-2.589, 8.134, -11.082], [0.077, 1.71, -10.394], [-7.703, 13.327, -10.169], [-3.952, 10.111, -10.294], [-3.779, 6.185, -10.316], [-7.718, 9.852, -10.176], [-0.108, 5.42, -9.988], [-5.729, 5.796, -8.982], [-9.647, 13.435, -8.863], [-1.839, 1.894, -8.886], [-5.773, 13.47, -8.796], [-5.777, 9.692, -8.855], [-2.063, 5.728, -8.735], [-5.76, 7.714, -7.542], [1.91, 3.825, -7.512], [-9.642, 11.546, -7.463], [-1.908, 7.735, -7.508], [-1.935, 3.781, -7.453], [-5.749, 11.557, -7.433], [-7.659, 7.696, -6.118], [-7.702, 11.542, -6.117], [-3.858, 3.837, -6.112], [-3.843, 7.7, -6.148], [-11.563, 11.538, -6.12], [0.002, 3.847, -6.124], [-7.693, 9.616, -4.76], [-7.693, 13.462, -4.76], [-3.846, 5.77, -4.76], [-3.846, 9.616, -4.76], [0.0, 1.923, -4.76], [0.0, 5.77, -4.76], [-5.77, 5.77, -3.4], [-5.77, 9.616, -3.4], [-1.923, 1.923, -3.4], [-1.923, 5.77, -3.4], [-9.616, 9.616, -3.4], [-9.616, 13.462, -3.4], [-5.77, 7.693, -2.04], [-5.77, 11.539, -2.04], [-1.923, 3.846, -2.04], [-1.923, 7.693, -2.04], [-9.616, 11.539, -2.04], [1.923, 3.846, -2.04], [-3.846, 3.846, -0.68], [-3.846, 7.693, -0.68], [-11.539, 11.539, -0.68], [0.0, 3.846, -0.68], [-7.693, 7.693, -0.68], [-7.693, 11.539, -0.68], [-3.846, 5.77, 0.68], [-3.846, 9.616, 0.68], [0.0, 1.923, 0.68], [0.0, 5.77, 0.68], [-7.693, 9.616, 0.68], [-7.693, 13.462, 0.68], [-1.923, 1.923, 2.04], [-1.923, 5.77, 2.04], [-9.616, 9.616, 2.04], [-9.616, 13.462, 2.04], [-5.77, 5.77, 2.04], [-5.77, 9.616, 2.04], [-1.923, 3.846, 3.4], [-1.923, 7.693, 3.4], [-9.616, 11.539, 3.4], [1.923, 3.846, 3.4], [-5.77, 7.693, 3.4], [-5.77, 11.539, 3.4], [-11.539, 11.539, 4.76], [0.0, 3.846, 4.76], [-7.693, 7.693, 4.76], [-7.693, 11.539, 4.76], [-3.846, 3.846, 4.76], [-3.846, 7.693, 4.76], [0.015, 1.924, 6.169], [0.022, 5.748, 6.096], [-7.763, 9.628, 6.133], [-7.701, 13.438, 6.221], [-3.793, 5.789, 6.042], [-3.877, 9.609, 6.1], [-5.715, 5.819, 7.314], [-1.902, 5.79, 7.415], [-5.841, 9.556, 7.447], [1.901, 5.689, 7.497], [1.898, 1.931, 7.634], [-9.601, 9.572, 7.658], [-1.801, 7.784, 8.656], [-2.052, 3.836, 8.708], [-5.805, 7.625, 8.778], [-5.58, 11.353, 8.912], [-9.79, 11.538, 9.048], [1.977, 3.876, 9.049], [-3.758, 8.118, 9.786], [-0.186, 3.974, 10.017], [-3.854, 4.39, 10.114], [-7.669, 11.057, 10.197], [-3.645, 10.688, 10.358], [3.739, 3.867, 10.733], [-7.56, 13.109, 11.327], [-3.336, 6.337, 11.456], [-7.536, 8.96, 11.51], [-0.674, 2.268, 11.581], [-5.674, 10.741, 11.598], [-1.051, 5.388, 11.661], [-9.516, 11.211, 11.786], [-5.612, 6.752, 11.921], [-3.37, 8.767, 12.167], [-0.88, 7.682, 12.221], [1.036, 6.198, 12.699], [-5.695, 12.812, 12.773], [2.54, 3.358, 12.793], [-5.652, 8.889, 13.103], [0.289, 3.93, 13.262], [-8.543, 12.622, 13.454], [0.434, 1.328, 14.586], [-2.399, 4.413, 14.542], [-7.802, 10.072, 14.791], [-4.86, 6.96, 14.968], [-4.598, 10.548, 15.784], [-1.781, 7.681, 15.847], [-7.483, 13.387, 15.947], [1.055, 4.69, 15.926], [-0.293, 0.434, 17.233], [-3.137, 3.352, 17.104], [-6.119, 6.235, 17.361], [-8.899, 9.123, 17.276], [1.662, 2.31, 17.344], [-1.27, 5.304, 17.316], [-4.21, 8.23, 17.425], [-6.948, 11.045, 17.466], [-9.417, 11.468, 18.809], [-0.789, 2.829, 18.635], [-3.68, 5.736, 18.644], [-6.594, 8.619, 18.807], [2.679, 3.276, 19.883], [-0.231, 6.231, 19.764], [-3.241, 9.146, 19.95], [-6.075, 11.977, 20.018], [-1.665, 1.866, 21.251], [-4.6, 4.8, 21.13], [-7.495, 7.698, 21.379], [-10.382, 10.517, 21.498], [0.229, 3.792, 21.109], [-2.659, 6.695, 21.155], [-5.561, 9.612, 21.526], [-8.437, 12.435, 21.471]]}}, {"contact_face": "(10-10)", "contact_strains_percent": [-0.6, -1.9], "area_angstrom2": 118.4, "formula": "Bi30Pt42Si142", "electron_barrier_eV": 0.72, "hole_barrier_eV": 0.4, "interface_energy_J_per_m2": 0.12, "rough_electron_barriers_at_the_semiconductors_upper_and_lower_faces_from_the_field_in_its_middle_eV": [0.66, 0.78], "k_mesh": [6, 2, 1], "largest_force_eV_per_angstrom": 0.085, "relaxation_settled": true, "thickest_mixed_layer_angstrom": 2.5, "contact_atoms": 72, "contact_atoms_over_3.6_angstrom_from_the_semiconductors": 36, "structure_from_the_learned_potential": {"lattice_angstrom": [[3.846, 3.846, 0.0], [-15.386, 15.386, 0.0], [7.48, -5.003, 37.276]], "species": ["Bi", "Bi", "Bi", "Bi", "Bi", "Bi", "Bi", "Bi", "Bi", "Bi", "Pt", "Si", "Pt", "Si", "Pt", "Si", "Si", "Pt", "Si", "Pt", "Si", "Pt", "Pt", "Si", "Pt", "Si", "Pt", "Si", "Pt", "Si", "Si", "Pt", "Si", "Si", "Si", "Si", "Si", "Si", "Si", "Si", "Si", "Si", "Si", "Si", "Si", "Si", "Si", "Si", "Si", "Si", "Si", "Si", "Si", "Si", "Si", "Si", "Si", "Si", "Si", "Si", "Si", "Si", "Si", "Si", "Si", "Si", "Si", "Si", "Si", "Si", "Si", "Si", "Si", "Si", "Si", "Si", "Si", "Si", "Si", "Si", "Si", "Si", "Si", "Si", "Si", "Si", "Si", "Si", "Si", "Si", "Si", "Si", "Si", "Si", "Si", "Si", "Si", "Si", "Si", "Si", "Si", "Si", "Si", "Si", "Si", "Si", "Si", "Si", "Si", "Si", "Si", "Si", "Si", "Si", "Si", "Si", "Si", "Si", "Si", "Si", "Si", "Si", "Si", "Si", "Si", "Si", "Si", "Si", "Si", "Si", "Si", "Si", "Si", "Si", "Si", "Si", "Si", "Si", "Si", "Si", "Si", "Si", "Si", "Si", "Si", "Si", "Si", "Si", "Si", "Si", "Si", "Pt", "Si", "Si", "Si", "Si", "Si", "Si", "Si", "Si", "Pt", "Si", "Si", "Pt", "Pt", "Pt", "Si", "Si", "Pt", "Pt", "Pt", "Pt", "Pt", "Pt", "Bi", "Bi", "Bi", "Bi", "Bi", "Bi", "Bi", "Bi", "Bi", "Bi", "Pt", "Pt", "Pt", "Pt", "Pt", "Pt", "Pt", "Pt", "Pt", "Pt", "Bi", "Bi", "Bi", "Bi", "Bi", "Bi", "Bi", "Bi", "Bi", "Bi", "Pt", "Pt", "Pt", "Pt", "Pt", "Pt", "Pt", "Pt", "Pt", "Pt"], "cartesian_positions_angstrom": [[-1.169, 5.19, -15.526], [1.661, 2.078, -15.509], [-4.159, 8.258, -15.291], [-7.445, 11.171, -15.152], [-10.781, 14.121, -15.13], [-10.979, 10.477, -14.108], [-8.086, 8.084, -14.15], [-1.405, 1.358, -14.441], [-4.522, 5.065, -14.305], [-10.274, 17.491, -13.806], [-3.038, 9.691, -13.012], [-1.691, 5.316, -12.626], [-11.49, 12.811, -12.501], [-13.558, 16.006, -12.235], [0.658, 5.173, -12.202], [1.39, 2.896, -12.637], [-9.109, 14.902, -11.99], [-7.376, 10.886, -12.001], [-5.272, 9.818, -11.999], [-0.936, 2.99, -12.104], [-2.031, 7.654, -11.979], [-11.358, 15.491, -11.741], [3.462, 3.908, -11.726], [-9.691, 11.497, -11.738], [-3.535, 4.027, -11.654], [-5.853, 7.487, -11.636], [-5.888, 13.106, -11.084], [-8.179, 13.112, -10.779], [-3.819, 8.161, -10.566], [-11.589, 17.399, -10.354], [-11.597, 13.684, -10.26], [-3.875, 10.845, -10.246], [-0.12, 1.813, -10.198], [-3.858, 5.813, -10.155], [-7.47, 9.381, -10.088], [0.016, 6.074, -10.123], [-9.641, 13.426, -8.924], [-2.089, 9.564, -8.99], [-9.684, 17.355, -8.923], [-13.49, 17.341, -8.925], [-5.525, 9.604, -8.851], [-1.934, 5.781, -8.802], [1.894, 5.792, -8.75], [-9.42, 9.609, -8.76], [-9.601, 15.398, -7.571], [-13.474, 15.413, -7.528], [-5.753, 7.641, -7.528], [-9.634, 11.558, -7.496], [1.905, 3.824, -7.478], [-1.954, 7.717, -7.481], [-5.739, 11.522, -7.46], [-1.899, 3.872, -7.431], [-3.812, 11.548, -6.118], [-7.697, 11.534, -6.127], [-3.858, 3.863, -6.123], [-3.858, 7.678, -6.118], [0.002, -0.001, -6.134], [0.012, 3.844, -6.092], [-7.711, 15.389, -6.139], [-11.53, 15.386, -6.164], [-7.693, 9.616, -4.76], [-7.693, 13.462, -4.76], [-3.846, 5.77, -4.76], [-3.846, 9.616, -4.76], [0.0, 1.923, -4.76], [0.0, 5.77, -4.76], [-11.539, 13.462, -4.76], [-11.539, 17.309, -4.76], [-1.923, 9.616, -3.4], [-5.77, 9.616, -3.4], [-1.923, 1.923, -3.4], [-1.923, 5.77, -3.4], [-13.462, 13.462, -3.4], [1.923, 1.923, -3.4], [-9.616, 9.616, -3.4], [-9.616, 13.462, -3.4], [-5.77, 7.693, -2.04], [-5.77, 11.539, -2.04], [-1.923, 3.846, -2.04], [-1.923, 7.693, -2.04], [-13.462, 15.386, -2.04], [1.923, 3.846, -2.04], [-9.616, 11.539, -2.04], [-9.616, 15.386, -2.04], [-3.846, 3.846, -0.68], [-3.846, 7.693, -0.68], [0.0, 0.0, -0.68], [0.0, 3.846, -0.68], [-7.693, 15.386, -0.68], [-11.539, 15.386, -0.68], [-7.693, 7.693, -0.68], [-7.693, 11.539, -0.68], [-3.846, 5.77, 0.68], [-3.846, 9.616, 0.68], [0.0, 1.923, 0.68], [0.0, 5.77, 0.68], [-11.539, 13.462, 0.68], [-11.539, 17.309, 0.68], [-7.693, 9.616, 0.68], [-7.693, 13.462, 0.68], [-1.923, 1.923, 2.04], [-1.923, 5.77, 2.04], [-13.462, 13.462, 2.04], [1.923, 1.923, 2.04], [-9.616, 9.616, 2.04], [-9.616, 13.462, 2.04], [-1.923, 9.616, 2.04], [-5.77, 9.616, 2.04], [-1.923, 3.846, 3.4], [-1.923, 7.693, 3.4], [-13.462, 15.386, 3.4], [1.923, 3.846, 3.4], [-9.616, 11.539, 3.4], [-9.616, 15.386, 3.4], [-5.77, 7.693, 3.4], [-5.77, 11.539, 3.4], [0.0, 0.0, 4.76], [0.0, 3.846, 4.76], [-7.693, 15.386, 4.76], [-11.539, 15.386, 4.76], [-7.693, 7.693, 4.76], [-7.693, 11.539, 4.76], [-3.846, 3.846, 4.76], [-3.846, 7.693, 4.76], [0.05, 1.916, 6.099], [0.036, 5.765, 6.082], [-11.543, 13.459, 6.113], [-11.508, 17.297, 6.121], [-7.737, 9.617, 6.121], [-7.728, 13.444, 6.14], [-3.889, 5.78, 6.14], [-3.853, 9.648, 6.187], [-1.897, 5.744, 7.388], [1.974, 5.753, 7.424], [-13.421, 17.255, 7.481], [-9.59, 17.26, 7.496], [-5.772, 5.855, 7.619], [-9.654, 9.581, 7.502], [-9.662, 13.408, 7.513], [-5.839, 9.702, 7.527], [-1.832, 7.614, 8.762], [2.023, 3.831, 8.765], [-1.812, 3.836, 8.746], [-13.416, 15.324, 8.864], [-9.596, 15.334, 8.871], [-9.764, 11.463, 8.886], [-5.895, 7.892, 9.008], [-5.99, 11.585, 9.019], [0.11, 7.661, 10.06], [0.115, 3.808, 10.087], [-11.5, 19.134, 10.19], [-4.491, 9.394, 10.313], [-3.323, 7.387, 10.563], [-11.488, 15.275, 10.23], [-7.882, 8.057, 10.32], [-7.992, 11.717, 10.388], [-7.783, 15.153, 10.382], [0.22, 5.768, 11.458], [0.133, 1.89, 11.467], [-2.388, 9.508, 11.731], [-3.912, 5.46, 11.684], [-11.426, 17.207, 11.577], [-11.308, 13.387, 11.655], [-1.832, 7.191, 12.535], [-8.136, 9.885, 11.822], [-8.7, 13.429, 11.865], [-5.906, 9.588, 12.227], [-1.851, 4.675, 12.609], [-3.998, 11.023, 12.665], [-10.419, 11.339, 12.645], [-1.723, 2.263, 12.934], [-13.38, 14.108, 12.778], [-13.382, 16.807, 12.83], [0.477, 3.874, 13.124], [-6.182, 12.526, 13.871], [-9.135, 15.486, 13.877], [3.23, 3.56, 14.164], [-0.112, 6.436, 14.625], [-3.175, 9.009, 14.498], [-3.562, 5.768, 15.671], [-9.528, 11.987, 15.206], [-6.585, 8.752, 15.338], [-12.595, 15.241, 15.34], [-0.368, 2.891, 15.686], [0.342, 0.39, 16.842], [-2.95, 3.413, 17.138], [-6.08, 6.344, 16.851], [-9.029, 9.446, 16.508], [-11.989, 12.601, 16.477], [2.254, 2.328, 16.66], [-1.003, 5.285, 17.025], [-4.234, 8.282, 17.047], [-7.058, 11.332, 16.568], [-10.104, 14.569, 16.443], [-10.597, 17.073, 17.857], [1.62, 4.707, 18.156], [-1.686, 7.74, 18.232], [-4.698, 10.849, 18.108], [-7.644, 13.929, 17.761], [1.267, 1.318, 19.348], [-1.914, 4.321, 19.555], [-5.154, 7.301, 19.525], [-8.056, 10.421, 19.168], [-11.093, 13.618, 19.064], [-1.262, 1.838, 20.703], [-4.603, 4.788, 20.7], [-7.595, 7.91, 20.797], [-10.553, 11.097, 20.318], [-13.459, 14.248, 20.617], [0.715, 3.743, 20.731], [-2.635, 6.719, 20.813], [-5.68, 9.825, 20.728], [-8.646, 13.062, 20.311], [-11.487, 16.154, 20.329]]}, "structure_relaxed_in_r2scan": {"lattice_angstrom": [[3.846, 3.846, 0.0], [-15.386, 15.386, 0.0], [7.483, -5.002, 37.277]], "species": ["Bi", "Bi", "Bi", "Bi", "Bi", "Bi", "Bi", "Bi", "Bi", "Bi", "Pt", "Si", "Pt", "Si", "Pt", "Si", "Si", "Pt", "Si", "Pt", "Si", "Pt", "Pt", "Si", "Pt", "Si", "Pt", "Si", "Pt", "Si", "Si", "Pt", "Si", "Si", "Si", "Si", "Si", "Si", "Si", "Si", "Si", "Si", "Si", "Si", "Si", "Si", "Si", "Si", "Si", "Si", "Si", "Si", "Si", "Si", "Si", "Si", "Si", "Si", "Si", "Si", "Si", "Si", "Si", "Si", "Si", "Si", "Si", "Si", "Si", "Si", "Si", "Si", "Si", "Si", "Si", "Si", "Si", "Si", "Si", "Si", "Si", "Si", "Si", "Si", "Si", "Si", "Si", "Si", "Si", "Si", "Si", "Si", "Si", "Si", "Si", "Si", "Si", "Si", "Si", "Si", "Si", "Si", "Si", "Si", "Si", "Si", "Si", "Si", "Si", "Si", "Si", "Si", "Si", "Si", "Si", "Si", "Si", "Si", "Si", "Si", "Si", "Si", "Si", "Si", "Si", "Si", "Si", "Si", "Si", "Si", "Si", "Si", "Si", "Si", "Si", "Si", "Si", "Si", "Si", "Si", "Si", "Si", "Si", "Si", "Si", "Si", "Si", "Si", "Si", "Si", "Si", "Pt", "Si", "Si", "Si", "Si", "Si", "Si", "Si", "Si", "Pt", "Si", "Si", "Pt", "Pt", "Pt", "Si", "Si", "Pt", "Pt", "Pt", "Pt", "Pt", "Pt", "Bi", "Bi", "Bi", "Bi", "Bi", "Bi", "Bi", "Bi", "Bi", "Bi", "Pt", "Pt", "Pt", "Pt", "Pt", "Pt", "Pt", "Pt", "Pt", "Pt", "Bi", "Bi", "Bi", "Bi", "Bi", "Bi", "Bi", "Bi", "Bi", "Bi", "Pt", "Pt", "Pt", "Pt", "Pt", "Pt", "Pt", "Pt", "Pt", "Pt"], "cartesian_positions_angstrom": [[-1.151, 5.206, -15.558], [1.649, 2.065, -15.514], [-4.163, 8.225, -15.323], [-7.441, 11.174, -15.174], [-10.757, 14.143, -15.121], [-10.944, 10.459, -14.136], [-8.077, 8.128, -14.142], [-1.434, 1.395, -14.508], [-4.504, 5.033, -14.365], [-10.227, 17.547, -13.873], [-3.033, 9.672, -13.095], [-1.714, 5.261, -12.642], [-11.482, 12.805, -12.508], [-13.604, 16.003, -12.208], [0.607, 5.155, -12.207], [1.382, 2.919, -12.664], [-9.12, 14.908, -12.041], [-7.365, 10.87, -11.953], [-5.229, 9.84, -12.006], [-0.943, 2.905, -12.155], [-2.031, 7.644, -12.005], [-11.37, 15.523, -11.738], [3.441, 3.905, -11.663], [-9.711, 11.448, -11.749], [-3.553, 4.023, -11.592], [-5.881, 7.472, -11.672], [-5.885, 13.075, -11.057], [-8.182, 13.108, -10.823], [-3.836, 8.131, -10.62], [-11.58, 17.394, -10.313], [-11.584, 13.689, -10.271], [-3.856, 10.808, -10.208], [-0.135, 1.844, -10.17], [-3.883, 5.813, -10.11], [-7.45, 9.35, -10.071], [0.021, 6.045, -10.104], [-9.627, 13.431, -8.936], [-2.086, 9.573, -8.942], [-9.666, 17.35, -8.92], [-13.498, 17.359, -8.912], [-5.526, 9.594, -8.805], [-1.933, 5.766, -8.796], [1.886, 5.792, -8.719], [-9.375, 9.604, -8.726], [-9.591, 15.395, -7.57], [-13.468, 15.417, -7.527], [-5.741, 7.634, -7.5], [-9.645, 11.568, -7.497], [1.906, 3.825, -7.454], [-1.956, 7.713, -7.479], [-5.754, 11.514, -7.442], [-1.906, 3.875, -7.411], [-3.809, 11.552, -6.114], [-7.706, 11.534, -6.122], [-3.87, 3.86, -6.118], [-3.85, 7.676, -6.101], [0.01, -0.0, -6.13], [0.008, 3.844, -6.083], [-7.713, 15.392, -6.132], [-11.524, 15.386, -6.165], [-7.693, 9.616, -4.76], [-7.693, 13.462, -4.76], [-3.846, 5.77, -4.76], [-3.846, 9.616, -4.76], [0.0, 1.923, -4.76], [0.0, 5.77, -4.76], [-11.539, 13.462, -4.76], [-11.539, 17.309, -4.76], [-1.923, 9.616, -3.4], [-5.77, 9.616, -3.4], [-1.923, 1.923, -3.4], [-1.923, 5.77, -3.4], [-13.462, 13.462, -3.4], [1.923, 1.923, -3.4], [-9.616, 9.616, -3.4], [-9.616, 13.462, -3.4], [-5.77, 7.693, -2.04], [-5.77, 11.539, -2.04], [-1.923, 3.846, -2.04], [-1.923, 7.693, -2.04], [-13.462, 15.386, -2.04], [1.923, 3.846, -2.04], [-9.616, 11.539, -2.04], [-9.616, 15.386, -2.04], [-3.846, 3.846, -0.68], [-3.846, 7.693, -0.68], [0.0, 0.0, -0.68], [0.0, 3.846, -0.68], [-7.693, 15.386, -0.68], [-11.539, 15.386, -0.68], [-7.693, 7.693, -0.68], [-7.693, 11.539, -0.68], [-3.846, 5.77, 0.68], [-3.846, 9.616, 0.68], [0.0, 1.923, 0.68], [0.0, 5.77, 0.68], [-11.539, 13.462, 0.68], [-11.539, 17.309, 0.68], [-7.693, 9.616, 0.68], [-7.693, 13.462, 0.68], [-1.923, 1.923, 2.04], [-1.923, 5.77, 2.04], [-13.462, 13.462, 2.04], [1.923, 1.923, 2.04], [-9.616, 9.616, 2.04], [-9.616, 13.462, 2.04], [-1.923, 9.616, 2.04], [-5.77, 9.616, 2.04], [-1.923, 3.846, 3.4], [-1.923, 7.693, 3.4], [-13.462, 15.386, 3.4], [1.923, 3.846, 3.4], [-9.616, 11.539, 3.4], [-9.616, 15.386, 3.4], [-5.77, 7.693, 3.4], [-5.77, 11.539, 3.4], [0.0, 0.0, 4.76], [0.0, 3.846, 4.76], [-7.693, 15.386, 4.76], [-11.539, 15.386, 4.76], [-7.693, 7.693, 4.76], [-7.693, 11.539, 4.76], [-3.846, 3.846, 4.76], [-3.846, 7.693, 4.76], [0.046, 1.92, 6.103], [0.036, 5.766, 6.085], [-11.54, 13.463, 6.112], [-11.512, 17.301, 6.12], [-7.733, 9.624, 6.116], [-7.731, 13.447, 6.132], [-3.884, 5.774, 6.139], [-3.858, 9.646, 6.191], [-1.896, 5.745, 7.393], [1.967, 5.758, 7.431], [-13.426, 17.256, 7.478], [-9.593, 17.275, 7.487], [-5.771, 5.846, 7.611], [-9.654, 9.614, 7.482], [-9.659, 13.416, 7.508], [-5.843, 9.696, 7.526], [-1.846, 7.616, 8.772], [2.022, 3.834, 8.766], [-1.83, 3.843, 8.764], [-13.419, 15.336, 8.862], [-9.595, 15.35, 8.853], [-9.767, 11.482, 8.88], [-5.907, 7.859, 8.982], [-5.976, 11.624, 8.973], [0.091, 7.62, 10.086], [0.11, 3.786, 10.084], [-11.499, 19.142, 10.193], [-4.529, 9.343, 10.357], [-3.344, 7.344, 10.57], [-11.484, 15.277, 10.207], [-7.867, 8.009, 10.311], [-7.957, 11.709, 10.332], [-7.791, 15.145, 10.361], [0.23, 5.736, 11.459], [0.146, 1.894, 11.477], [-2.43, 9.448, 11.732], [-3.962, 5.442, 11.724], [-11.448, 17.2, 11.567], [-11.323, 13.395, 11.651], [-1.79, 7.133, 12.514], [-8.128, 9.864, 11.756], [-8.648, 13.427, 11.812], [-5.93, 9.581, 12.297], [-1.847, 4.657, 12.606], [-4.017, 11.0, 12.66], [-10.39, 11.353, 12.618], [-1.729, 2.266, 12.912], [-13.392, 14.052, 12.788], [-13.373, 16.814, 12.836], [0.476, 3.882, 13.186], [-6.193, 12.567, 13.85], [-9.14, 15.437, 13.878], [3.232, 3.58, 14.173], [-0.095, 6.429, 14.638], [-3.059, 9.046, 14.522], [-3.538, 5.801, 15.662], [-9.509, 11.986, 15.199], [-6.594, 8.76, 15.316], [-12.613, 15.252, 15.344], [-0.368, 2.886, 15.701], [0.326, 0.389, 16.884], [-2.962, 3.451, 17.156], [-6.054, 6.371, 16.913], [-9.042, 9.46, 16.482], [-12.004, 12.592, 16.415], [2.246, 2.329, 16.652], [-0.984, 5.288, 17.045], [-4.216, 8.321, 17.021], [-7.053, 11.335, 16.593], [-10.115, 14.547, 16.46], [-10.616, 17.053, 17.832], [1.612, 4.717, 18.153], [-1.69, 7.75, 18.24], [-4.696, 10.865, 18.103], [-7.64, 13.944, 17.744], [1.258, 1.313, 19.346], [-1.899, 4.336, 19.559], [-5.124, 7.333, 19.518], [-8.056, 10.419, 19.146], [-11.097, 13.591, 19.02], [-1.28, 1.865, 20.701], [-4.588, 4.827, 20.675], [-7.597, 7.885, 20.766], [-10.549, 11.064, 20.278], [-13.487, 14.237, 20.538], [0.745, 3.727, 20.704], [-2.616, 6.749, 20.8], [-5.683, 9.816, 20.739], [-8.666, 13.074, 20.268], [-11.482, 16.107, 20.294]]}}, {"contact_face": "(0001)", "contact_strains_percent": [1.5, 0.4], "area_angstrom2": 118.4, "formula": "Bi35Pt43Si137", "electron_barrier_eV": 0.69, "hole_barrier_eV": 0.43, "interface_energy_J_per_m2": 0.16, "k_mesh": [4, 2, 1], "largest_force_eV_per_angstrom": 0.039, "relaxation_settled": true, "thickest_mixed_layer_angstrom": 0.9, "contact_atoms": 78, "contact_atoms_over_3.6_angstrom_from_the_semiconductors": 49, "structure_from_the_learned_potential": {"lattice_angstrom": [[-7.693, 0.0, 0.0], [-3.846, -15.386, 0.0], [0.037, 2.032, 38.298]], "species": ["Pt", "Pt", "Pt", "Pt", "Pt", "Pt", "Bi", "Bi", "Bi", "Bi", "Bi", "Bi", "Bi", "Pt", "Pt", "Pt", "Pt", "Pt", "Si", "Pt", "Pt", "Pt", "Si", "Si", "Si", "Si", "Si", "Si", "Si", "Si", "Si", "Si", "Si", "Si", "Si", "Si", "Si", "Si", "Si", "Si", "Si", "Si", "Si", "Si", "Si", "Si", "Si", "Si", "Si", "Si", "Si", "Si", "Si", "Si", "Si", "Si", "Si", "Si", "Si", "Si", "Si", "Si", "Si", "Si", "Si", "Si", "Si", "Si", "Si", "Si", "Si", "Si", "Si", "Si", "Si", "Si", "Si", "Si", "Si", "Si", "Si", "Si", "Si", "Si", "Si", "Si", "Si", "Si", "Si", "Si", "Si", "Si", "Si", "Si", "Si", "Si", "Si", "Si", "Si", "Si", "Si", "Si", "Si", "Si", "Si", "Si", "Si", "Si", "Si", "Si", "Si", "Si", "Si", "Si", "Si", "Si", "Si", "Si", "Si", "Si", "Si", "Si", "Si", "Si", "Si", "Si", "Si", "Si", "Si", "Si", "Si", "Si", "Si", "Si", "Si", "Si", "Si", "Si", "Si", "Si", "Si", "Si", "Si", "Si", "Si", "Si", "Si", "Si", "Si", "Si", "Si", "Si", "Si", "Pt", "Si", "Si", "Si", "Si", "Si", "Pt", "Pt", "Pt", "Pt", "Pt", "Pt", "Pt", "Bi", "Bi", "Bi", "Bi", "Bi", "Bi", "Bi", "Pt", "Pt", "Pt", "Pt", "Pt", "Pt", "Pt", "Bi", "Bi", "Bi", "Bi", "Bi", "Bi", "Bi", "Pt", "Pt", "Pt", "Pt", "Pt", "Pt", "Pt", "Bi", "Bi", "Bi", "Bi", "Bi", "Bi", "Bi", "Pt", "Pt", "Pt", "Pt", "Pt", "Pt", "Pt", "Bi", "Bi", "Bi", "Bi", "Bi", "Bi", "Bi"], "cartesian_positions_angstrom": [[-8.189, -5.896, -15.164], [-8.482, -10.342, -15.148], [-0.632, -1.544, -15.084], [-4.299, -3.806, -15.101], [-4.517, -12.622, -15.066], [-8.164, -14.764, -14.991], [-5.942, -10.384, -13.922], [-5.528, -1.639, -13.884], [-5.518, -5.955, -13.841], [-9.61, -12.725, -13.591], [-9.224, -7.978, -13.568], [-1.982, -3.62, -13.513], [-5.783, -14.784, -13.414], [-4.207, -8.391, -13.248], [-7.923, -5.438, -12.521], [-7.937, -1.558, -12.442], [-8.427, -10.468, -12.355], [-4.594, -12.313, -12.258], [-3.224, -10.317, -12.036], [-4.492, -3.735, -11.966], [-8.304, -15.27, -11.856], [-6.918, -7.867, -11.58], [-6.837, -3.648, -11.544], [-6.778, -11.869, -11.378], [-6.735, 0.022, -11.226], [-4.614, -7.605, -11.099], [-4.011, -1.861, -10.52], [-3.97, -5.469, -10.379], [-3.854, -13.431, -10.291], [-7.66, -6.031, -10.265], [-7.607, -9.628, -10.233], [-7.665, -13.686, -10.218], [-7.721, -2.017, -10.087], [-3.754, -9.446, -9.941], [-1.986, -5.763, -9.003], [-2.088, -1.946, -8.978], [-9.602, -13.304, -8.895], [-5.726, -1.831, -8.855], [-5.733, -13.638, -8.842], [-5.785, -5.705, -8.847], [-5.744, -9.775, -8.78], [-9.468, -9.518, -8.743], [-1.967, -3.858, -7.58], [-5.769, -7.71, -7.518], [-9.62, -15.275, -7.516], [-5.8, -3.787, -7.476], [-1.927, -0.115, -7.473], [-1.918, -7.586, -7.466], [-5.744, -11.688, -7.456], [-9.567, -11.474, -7.446], [-3.859, 0.004, -6.129], [-7.658, -11.553, -6.097], [-7.676, -7.667, -6.123], [0.008, -0.013, -6.13], [-3.819, -11.548, -6.113], [-3.856, -7.69, -6.128], [-3.856, -3.851, -6.142], [-7.741, -3.834, -6.15], [-7.693, -13.462, -4.76], [-7.693, -9.616, -4.76], [-7.693, -5.77, -4.76], [-3.846, -13.462, -4.76], [-3.846, -9.616, -4.76], [-3.846, -5.77, -4.76], [-3.846, -1.923, -4.76], [-7.693, -1.923, -4.76], [-1.923, -1.923, -3.4], [-5.77, -13.462, -3.4], [-5.77, -9.616, -3.4], [-5.77, -1.923, -3.4], [-9.616, -13.462, -3.4], [-9.616, -9.616, -3.4], [-1.923, -5.77, -3.4], [-5.77, -5.77, -3.4], [-1.923, 0.0, -2.04], [-5.77, -11.539, -2.04], [-5.77, -7.693, -2.04], [-5.77, 0.0, -2.04], [-9.616, -11.539, -2.04], [-9.616, -7.693, -2.04], [-1.923, -3.846, -2.04], [-5.77, -3.846, -2.04], [-7.693, -3.846, -0.68], [0.0, 0.0, -0.68], [-3.846, -11.539, -0.68], [-3.846, -3.846, -0.68], [-3.846, 0.0, -0.68], [-7.693, -11.539, -0.68], [-7.693, -7.693, -0.68], [-3.846, -7.693, -0.68], [-7.693, -1.923, 0.68], [-3.846, -13.462, 0.68], [-3.846, -9.616, 0.68], [-3.846, -1.923, 0.68], [-7.693, -13.462, 0.68], [-7.693, -9.616, 0.68], [-7.693, -5.77, 0.68], [-3.846, -5.77, 0.68], [-5.77, -5.77, 2.04], [-5.77, -1.923, 2.04], [-9.616, -13.462, 2.04], [-1.923, -5.77, 2.04], [-1.923, -1.923, 2.04], [-5.77, -13.462, 2.04], [-5.77, -9.616, 2.04], [-9.616, -9.616, 2.04], [-5.77, -3.846, 3.4], [-5.77, 0.0, 3.4], [-9.616, -11.539, 3.4], [-1.923, -3.846, 3.4], [-1.923, 0.0, 3.4], [-5.77, -11.539, 3.4], [-5.77, -7.693, 3.4], [-9.616, -7.693, 3.4], [-3.846, -7.693, 4.76], [-3.846, -3.846, 4.76], [-3.846, 0.0, 4.76], [-7.693, -7.693, 4.76], [-7.693, -3.846, 4.76], [0.0, 0.0, 4.76], [-3.846, -11.539, 4.76], [-7.693, -11.539, 4.76], [-3.872, -5.77, 6.117], [-3.887, -1.927, 6.118], [-7.665, -13.459, 6.088], [-7.744, -5.77, 6.164], [-7.744, -1.92, 6.187], [-3.758, -13.466, 6.088], [-3.833, -9.627, 6.119], [-7.677, -9.61, 6.124], [-5.701, -13.522, 7.359], [-5.75, -9.691, 7.474], [-5.782, -5.788, 7.479], [-9.546, -13.404, 7.492], [-9.602, -9.562, 7.484], [-5.774, -1.919, 7.516], [-2.041, -1.967, 7.569], [-2.013, -5.758, 7.559], [-5.703, -7.761, 8.804], [-5.683, -11.692, 8.794], [-9.516, -11.459, 8.85], [-9.478, -15.33, 8.848], [-5.749, -3.874, 8.867], [-1.989, 0.044, 8.824], [-2.073, -7.696, 8.934], [-2.14, -3.864, 9.004], [-7.663, -0.142, 9.967], [-7.696, -7.68, 10.022], [-7.749, -3.85, 10.06], [-3.786, -11.458, 10.196], [-7.581, -11.747, 10.255], [-3.988, -7.787, 10.455], [-4.057, -3.888, 10.551], [-6.146, -13.894, 10.73], [-7.988, -15.326, 10.713], [-6.677, -9.735, 11.181], [-10.698, -13.414, 11.234], [-6.856, -5.936, 11.457], [-6.903, -1.899, 11.486], [-4.374, -9.792, 11.773], [-4.482, -5.906, 11.874], [-4.541, -1.927, 11.954], [-8.525, -13.16, 11.975], [-4.177, -15.178, 12.292], [-7.935, -3.948, 12.368], [-7.902, -8.094, 12.349], [-9.533, -10.45, 13.261], [-1.948, -6.054, 13.37], [-1.973, -1.847, 13.404], [-5.698, -12.778, 13.438], [-5.517, -3.946, 13.808], [-9.493, -15.063, 13.795], [-5.503, -8.183, 13.78], [-4.326, -10.56, 14.717], [-8.245, -12.649, 14.804], [-4.26, -6.096, 15.03], [-4.319, -1.753, 15.026], [-4.509, -14.942, 14.977], [-8.303, -8.344, 14.961], [-8.356, -3.943, 15.0], [-6.957, -10.534, 16.21], [-3.074, -8.383, 16.299], [-7.016, -6.129, 16.351], [-6.961, -14.858, 16.312], [-10.822, -12.689, 16.204], [-3.085, -3.917, 16.43], [-7.023, -1.746, 16.363], [-8.278, -12.678, 17.642], [-4.426, -10.53, 17.608], [-8.239, -8.356, 17.705], [-4.437, -1.705, 17.749], [-4.4, -14.87, 17.714], [-4.45, -6.152, 17.75], [-8.23, -3.942, 17.727], [-9.578, -10.54, 19.07], [-5.702, -8.332, 19.081], [-1.891, -6.168, 19.103], [-9.544, -14.892, 19.064], [-5.705, -12.679, 19.053], [-5.686, -3.954, 19.135], [-1.841, -1.703, 19.109], [-8.273, -12.721, 20.453], [-4.398, -10.512, 20.439], [-8.332, -8.338, 20.434], [-4.376, -1.752, 20.469], [-4.376, -14.879, 20.453], [-4.429, -6.141, 20.561], [-8.279, -3.93, 20.414], [-7.018, -10.554, 21.836], [-3.235, -8.307, 21.916], [-7.011, -6.125, 21.753], [-6.905, -14.888, 21.812], [-10.814, -12.706, 21.888], [-3.06, -3.98, 21.831], [-6.948, -1.697, 21.828]]}, "structure_relaxed_in_r2scan": {"lattice_angstrom": [[-7.693, 0.0, 0.0], [-3.846, -15.386, 0.0], [0.06, 2.047, 38.249]], "species": ["Pt", "Pt", "Pt", "Pt", "Pt", "Pt", "Bi", "Bi", "Bi", "Bi", "Bi", "Bi", "Bi", "Pt", "Pt", "Pt", "Pt", "Pt", "Si", "Pt", "Pt", "Pt", "Si", "Si", "Si", "Si", "Si", "Si", "Si", "Si", "Si", "Si", "Si", "Si", "Si", "Si", "Si", "Si", "Si", "Si", "Si", "Si", "Si", "Si", "Si", "Si", "Si", "Si", "Si", "Si", "Si", "Si", "Si", "Si", "Si", "Si", "Si", "Si", "Si", "Si", "Si", "Si", "Si", "Si", "Si", "Si", "Si", "Si", "Si", "Si", "Si", "Si", "Si", "Si", "Si", "Si", "Si", "Si", "Si", "Si", "Si", "Si", "Si", "Si", "Si", "Si", "Si", "Si", "Si", "Si", "Si", "Si", "Si", "Si", "Si", "Si", "Si", "Si", "Si", "Si", "Si", "Si", "Si", "Si", "Si", "Si", "Si", "Si", "Si", "Si", "Si", "Si", "Si", "Si", "Si", "Si", "Si", "Si", "Si", "Si", "Si", "Si", "Si", "Si", "Si", "Si", "Si", "Si", "Si", "Si", "Si", "Si", "Si", "Si", "Si", "Si", "Si", "Si", "Si", "Si", "Si", "Si", "Si", "Si", "Si", "Si", "Si", "Si", "Si", "Si", "Si", "Si", "Si", "Pt", "Si", "Si", "Si", "Si", "Si", "Pt", "Pt", "Pt", "Pt", "Pt", "Pt", "Pt", "Bi", "Bi", "Bi", "Bi", "Bi", "Bi", "Bi", "Pt", "Pt", "Pt", "Pt", "Pt", "Pt", "Pt", "Bi", "Bi", "Bi", "Bi", "Bi", "Bi", "Bi", "Pt", "Pt", "Pt", "Pt", "Pt", "Pt", "Pt", "Bi", "Bi", "Bi", "Bi", "Bi", "Bi", "Bi", "Pt", "Pt", "Pt", "Pt", "Pt", "Pt", "Pt", "Bi", "Bi", "Bi", "Bi", "Bi", "Bi", "Bi"], "cartesian_positions_angstrom": [[-8.263, -5.846, -15.12], [-8.507, -10.38, -15.108], [-0.645, -1.622, -15.065], [-4.305, -3.84, -15.096], [-4.477, -12.604, -15.056], [-8.118, -14.767, -14.943], [-5.935, -10.352, -13.937], [-5.525, -1.655, -13.923], [-5.561, -6.025, -13.94], [-9.62, -12.688, -13.648], [-9.195, -7.991, -13.578], [-1.994, -3.65, -13.52], [-5.767, -14.768, -13.352], [-4.166, -8.396, -13.197], [-7.839, -5.353, -12.483], [-7.892, -1.567, -12.45], [-8.394, -10.475, -12.322], [-4.571, -12.286, -12.258], [-3.188, -10.32, -11.997], [-4.44, -3.669, -11.951], [-8.247, -15.351, -11.848], [-6.946, -7.858, -11.592], [-6.775, -3.589, -11.525], [-6.76, -11.906, -11.41], [-6.702, -0.008, -11.207], [-4.641, -7.578, -11.088], [-3.997, -1.865, -10.454], [-3.982, -5.446, -10.39], [-3.858, -13.455, -10.309], [-7.668, -6.034, -10.25], [-7.646, -9.597, -10.222], [-7.658, -13.716, -10.242], [-7.707, -1.996, -10.059], [-3.772, -9.421, -9.927], [-2.009, -5.772, -9.011], [-2.073, -1.954, -8.948], [-9.6, -13.324, -8.919], [-5.717, -1.853, -8.811], [-5.734, -13.642, -8.854], [-5.79, -5.704, -8.847], [-5.77, -9.78, -8.788], [-9.491, -9.509, -8.724], [-1.962, -3.877, -7.574], [-5.781, -7.713, -7.524], [-9.612, -15.281, -7.513], [-5.799, -3.806, -7.453], [-1.925, -0.106, -7.465], [-1.935, -7.58, -7.455], [-5.754, -11.693, -7.466], [-9.568, -11.49, -7.463], [-3.858, 0.008, -6.123], [-7.664, -11.555, -6.102], [-7.685, -7.664, -6.124], [0.015, -0.012, -6.126], [-3.823, -11.55, -6.122], [-3.871, -7.692, -6.125], [-3.848, -3.854, -6.135], [-7.744, -3.837, -6.141], [-7.693, -13.462, -4.76], [-7.693, -9.616, -4.76], [-7.693, -5.77, -4.76], [-3.846, -13.462, -4.76], [-3.846, -9.616, -4.76], [-3.846, -5.77, -4.76], [-3.846, -1.923, -4.76], [-7.693, -1.923, -4.76], [-1.923, -1.923, -3.4], [-5.77, -13.462, -3.4], [-5.77, -9.616, -3.4], [-5.77, -1.923, -3.4], [-9.616, -13.462, -3.4], [-9.616, -9.616, -3.4], [-1.923, -5.77, -3.4], [-5.77, -5.77, -3.4], [-1.923, 0.0, -2.04], [-5.77, -11.539, -2.04], [-5.77, -7.693, -2.04], [-5.77, 0.0, -2.04], [-9.616, -11.539, -2.04], [-9.616, -7.693, -2.04], [-1.923, -3.846, -2.04], [-5.77, -3.846, -2.04], [-7.693, -3.846, -0.68], [0.0, 0.0, -0.68], [-3.846, -11.539, -0.68], [-3.846, -3.846, -0.68], [-3.846, 0.0, -0.68], [-7.693, -11.539, -0.68], [-7.693, -7.693, -0.68], [-3.846, -7.693, -0.68], [-7.693, -1.923, 0.68], [-3.846, -13.462, 0.68], [-3.846, -9.616, 0.68], [-3.846, -1.923, 0.68], [-7.693, -13.462, 0.68], [-7.693, -9.616, 0.68], [-7.693, -5.77, 0.68], [-3.846, -5.77, 0.68], [-5.77, -5.77, 2.04], [-5.77, -1.923, 2.04], [-9.616, -13.462, 2.04], [-1.923, -5.77, 2.04], [-1.923, -1.923, 2.04], [-5.77, -13.462, 2.04], [-5.77, -9.616, 2.04], [-9.616, -9.616, 2.04], [-5.77, -3.846, 3.4], [-5.77, 0.0, 3.4], [-9.616, -11.539, 3.4], [-1.923, -3.846, 3.4], [-1.923, 0.0, 3.4], [-5.77, -11.539, 3.4], [-5.77, -7.693, 3.4], [-9.616, -7.693, 3.4], [-3.846, -7.693, 4.76], [-3.846, -3.846, 4.76], [-3.846, 0.0, 4.76], [-7.693, -7.693, 4.76], [-7.693, -3.846, 4.76], [0.0, 0.0, 4.76], [-3.846, -11.539, 4.76], [-7.693, -11.539, 4.76], [-3.872, -5.764, 6.13], [-3.911, -1.923, 6.075], [-7.668, -13.469, 6.112], [-7.755, -5.768, 6.168], [-7.774, -1.918, 6.186], [-3.761, -13.469, 6.092], [-3.812, -9.626, 6.116], [-7.67, -9.604, 6.121], [-5.691, -13.532, 7.386], [-5.732, -9.681, 7.462], [-5.796, -5.786, 7.487], [-9.562, -13.422, 7.518], [-9.586, -9.557, 7.498], [-5.777, -1.924, 7.477], [-2.11, -1.934, 7.538], [-2.013, -5.739, 7.586], [-5.703, -7.762, 8.802], [-5.674, -11.669, 8.776], [-9.472, -11.463, 8.858], [-9.548, -15.374, 8.855], [-5.778, -3.853, 8.852], [-2.035, 0.03, 8.855], [-2.076, -7.684, 8.959], [-2.196, -3.802, 8.99], [-7.717, -0.487, 9.927], [-7.688, -7.651, 10.034], [-7.789, -3.46, 9.989], [-3.762, -11.431, 10.144], [-7.542, -11.796, 10.264], [-4.006, -7.78, 10.466], [-4.093, -3.877, 10.543], [-6.218, -13.967, 10.804], [-8.074, -15.334, 10.716], [-6.632, -9.776, 11.159], [-10.761, -13.327, 11.308], [-6.84, -6.031, 11.526], [-6.852, -1.906, 11.697], [-4.332, -9.802, 11.762], [-4.461, -5.889, 11.886], [-4.497, -1.954, 11.99], [-8.58, -13.171, 11.994], [-4.126, -15.191, 12.205], [-7.875, -4.029, 12.254], [-7.857, -8.225, 12.36], [-9.502, -10.52, 13.227], [-1.896, -6.07, 13.314], [-1.928, -1.861, 13.384], [-5.653, -12.742, 13.401], [-5.551, -3.958, 13.896], [-9.479, -15.014, 13.874], [-5.47, -8.21, 13.811], [-4.218, -10.558, 14.743], [-8.154, -12.65, 14.821], [-4.197, -6.09, 14.998], [-4.285, -1.752, 14.993], [-4.49, -14.962, 14.916], [-8.276, -8.216, 14.95], [-8.343, -3.931, 14.928], [-6.935, -10.495, 16.2], [-3.015, -8.39, 16.305], [-6.996, -6.11, 16.372], [-6.897, -14.849, 16.294], [-10.76, -12.7, 16.225], [-3.027, -3.91, 16.4], [-6.999, -1.728, 16.384], [-8.237, -12.676, 17.652], [-4.423, -10.576, 17.584], [-8.214, -8.345, 17.701], [-4.4, -1.666, 17.695], [-4.368, -14.852, 17.685], [-4.409, -6.139, 17.691], [-8.202, -3.903, 17.697], [-9.558, -10.54, 19.075], [-5.68, -8.333, 19.053], [-1.863, -6.148, 19.07], [-9.516, -14.879, 19.062], [-5.718, -12.677, 19.038], [-5.652, -3.916, 19.068], [-1.84, -1.686, 19.092], [-8.266, -12.691, 20.491], [-4.389, -10.541, 20.403], [-8.286, -8.309, 20.423], [-4.34, -1.74, 20.432], [-4.351, -14.888, 20.416], [-4.386, -6.135, 20.475], [-8.246, -3.913, 20.383], [-6.974, -10.54, 21.84], [-3.184, -8.314, 21.814], [-6.954, -6.096, 21.691], [-6.865, -14.886, 21.798], [-10.798, -12.71, 21.866], [-3.028, -3.989, 21.775], [-6.936, -1.704, 21.766]]}}, {"contact_face": "(0001)", "contact_strains_percent": [5.4, 1.5], "area_angstrom2": 88.8, "formula": "Bi25Pt34Si104", "electron_barrier_eV": 0.58, "hole_barrier_eV": 0.54, "interface_energy_J_per_m2": 0.07, "k_mesh": [4, 2, 1], "largest_force_eV_per_angstrom": 0.086, "relaxation_settled": true, "thickest_mixed_layer_angstrom": 0.8, "contact_atoms": 59, "contact_atoms_over_3.6_angstrom_from_the_semiconductors": 35, "structure_from_the_learned_potential": {"lattice_angstrom": [[-7.693, 0.0, 0.0], [-3.846, -11.539, 0.0], [-0.074, 1.964, 38.39]], "species": ["Pt", "Pt", "Pt", "Pt", "Pt", "Bi", "Bi", "Bi", "Bi", "Bi", "Pt", "Pt", "Pt", "Pt", "Pt", "Si", "Si", "Si", "Si", "Pt", "Pt", "Si", "Si", "Si", "Si", "Si", "Si", "Si", "Si", "Si", "Si", "Si", "Si", "Si", "Si", "Si", "Si", "Si", "Si", "Si", "Si", "Si", "Si", "Si", "Si", "Si", "Si", "Si", "Si", "Si", "Si", "Si", "Si", "Si", "Si", "Si", "Si", "Si", "Si", "Si", "Si", "Si", "Si", "Si", "Si", "Si", "Si", "Si", "Si", "Si", "Si", "Si", "Si", "Si", "Si", "Si", "Si", "Si", "Si", "Si", "Si", "Si", "Si", "Si", "Si", "Si", "Si", "Si", "Si", "Si", "Si", "Si", "Si", "Si", "Si", "Si", "Si", "Si", "Si", "Si", "Si", "Si", "Si", "Si", "Si", "Si", "Si", "Si", "Si", "Si", "Si", "Si", "Si", "Si", "Si", "Si", "Si", "Pt", "Pt", "Si", "Si", "Si", "Si", "Pt", "Pt", "Pt", "Pt", "Pt", "Bi", "Bi", "Bi", "Bi", "Bi", "Pt", "Pt", "Pt", "Pt", "Pt", "Bi", "Bi", "Bi", "Bi", "Bi", "Pt", "Pt", "Pt", "Pt", "Pt", "Bi", "Bi", "Bi", "Bi", "Bi", "Pt", "Pt", "Pt", "Pt", "Pt", "Bi", "Bi", "Bi", "Bi", "Bi"], "cartesian_positions_angstrom": [[-7.198, -10.202, -15.19], [-7.163, -5.274, -15.101], [-7.198, -0.796, -15.153], [-3.36, -3.255, -15.033], [-3.524, -7.754, -14.977], [-9.771, -9.98, -14.04], [-2.077, -0.934, -14.068], [-2.032, -5.553, -13.861], [-6.142, -7.769, -13.875], [-5.888, -2.976, -13.665], [-7.077, -5.38, -12.374], [-7.033, -10.032, -12.37], [-6.986, -0.62, -12.296], [-3.264, -3.589, -12.128], [-3.88, -7.783, -12.129], [-4.704, -5.47, -11.958], [-4.68, -10.253, -11.832], [-4.68, -0.292, -11.584], [-8.695, -4.011, -11.335], [-2.01, -0.827, -11.25], [-9.671, -9.789, -11.137], [-7.688, -2.034, -10.447], [-7.58, -8.825, -10.379], [-3.899, -2.197, -10.318], [-7.535, -6.373, -10.277], [-3.844, -6.478, -9.979], [-3.906, -8.875, -9.881], [-9.507, -5.799, -8.996], [-5.826, -2.002, -8.934], [-1.948, -1.816, -8.926], [-5.907, -9.496, -8.789], [-5.792, -5.903, -8.763], [-9.546, -9.557, -8.771], [-1.905, -3.839, -7.618], [-5.781, -0.035, -7.545], [-5.77, -3.885, -7.522], [-5.807, -11.494, -7.51], [-9.539, -7.626, -7.452], [-5.771, -7.704, -7.311], [-7.693, -7.687, -6.04], [-7.705, -3.854, -6.163], [-3.789, -7.69, -6.091], [-3.82, -3.851, -6.175], [-3.872, -0.003, -6.133], [-0.013, 0.005, -6.151], [-7.693, -5.77, -4.76], [-7.693, -1.923, -4.76], [-3.846, -5.77, -4.76], [-3.846, -1.923, -4.76], [-7.693, -9.616, -4.76], [-3.846, -9.616, -4.76], [-5.77, -9.616, -3.4], [-5.77, -5.77, -3.4], [-9.616, -9.616, -3.4], [-1.923, -5.77, -3.4], [-1.923, -1.923, -3.4], [-5.77, -1.923, -3.4], [-5.77, -7.693, -2.04], [-5.77, -3.846, -2.04], [-9.616, -7.693, -2.04], [-1.923, -3.846, -2.04], [-1.923, 0.0, -2.04], [-5.77, 0.0, -2.04], [0.0, 0.0, -0.68], [-3.846, -7.693, -0.68], [-3.846, 0.0, -0.68], [-7.693, -7.693, -0.68], [-7.693, -3.846, -0.68], [-3.846, -3.846, -0.68], [-3.846, -9.616, 0.68], [-3.846, -5.77, 0.68], [-7.693, -9.616, 0.68], [-7.693, -5.77, 0.68], [-7.693, -1.923, 0.68], [-3.846, -1.923, 0.68], [-5.77, -1.923, 2.04], [-9.616, -9.616, 2.04], [-1.923, -1.923, 2.04], [-5.77, -9.616, 2.04], [-5.77, -5.77, 2.04], [-1.923, -5.77, 2.04], [-5.77, 0.0, 3.4], [-9.616, -7.693, 3.4], [-1.923, 0.0, 3.4], [-5.77, -7.693, 3.4], [-5.77, -3.846, 3.4], [-1.923, -3.846, 3.4], [-3.846, -3.846, 4.76], [-3.846, 0.0, 4.76], [-7.693, -3.846, 4.76], [0.0, 0.0, 4.76], [-3.846, -7.693, 4.76], [-7.693, -7.693, 4.76], [-3.832, -1.931, 6.166], [-7.713, -9.615, 6.152], [-7.706, -1.928, 6.149], [-3.846, -9.612, 6.17], [-3.811, -5.77, 6.08], [-7.704, -5.768, 6.038], [-5.783, -5.779, 7.313], [-9.568, -5.719, 7.428], [-5.78, -1.97, 7.507], [-5.795, -9.568, 7.537], [-9.614, -9.65, 7.577], [-1.91, -1.924, 7.592], [-5.816, -3.976, 8.757], [-9.56, -7.617, 8.787], [-5.893, -7.559, 8.805], [-5.789, -11.471, 8.91], [-5.795, -0.121, 8.948], [-1.819, -3.905, 8.938], [-3.924, -6.861, 9.933], [-3.854, -4.445, 9.99], [-7.577, -4.44, 10.27], [-3.916, -11.36, 10.355], [-7.586, -6.893, 10.346], [-3.809, -0.047, 10.378], [-9.69, -7.758, 11.161], [-5.873, -1.03, 11.436], [-0.927, -1.728, 11.578], [-8.636, -9.836, 11.573], [-4.764, -3.265, 11.854], [-4.748, -8.072, 11.944], [-3.91, -5.716, 12.157], [-3.399, -10.02, 12.229], [-3.162, -1.429, 12.26], [-7.181, -3.43, 12.359], [-7.08, -8.13, 12.355], [-5.944, -10.586, 13.67], [-2.15, -3.681, 13.757], [-6.216, -5.758, 13.845], [-9.817, -8.034, 14.07], [-5.997, -1.134, 14.189], [-3.623, -5.825, 15.005], [-3.458, -10.365, 15.097], [-3.368, -1.385, 15.112], [-7.209, -8.355, 15.101], [-7.32, -3.429, 15.175], [-0.916, -1.185, 16.532], [-8.527, -10.431, 16.546], [-4.75, -8.13, 16.483], [-8.597, -5.75, 16.566], [-4.716, -3.554, 16.522], [-7.333, -3.489, 17.884], [-3.481, -1.179, 17.862], [-3.47, -10.417, 17.819], [-7.335, -8.057, 17.799], [-3.458, -5.813, 17.818], [-6.043, -1.192, 19.208], [-6.049, -10.4, 19.195], [-9.907, -8.101, 19.175], [-6.043, -5.791, 19.196], [-2.214, -3.494, 19.221], [-7.302, -3.514, 20.584], [-3.463, -1.187, 20.592], [-3.476, -10.411, 20.519], [-7.347, -8.076, 20.499], [-3.468, -5.779, 20.598], [-0.852, -1.196, 21.899], [-8.586, -10.464, 21.86], [-4.743, -8.081, 21.852], [-8.59, -5.79, 21.824], [-4.72, -3.483, 21.95]]}, "structure_relaxed_in_r2scan": {"lattice_angstrom": [[-7.693, 0.0, 0.0], [-3.846, -11.539, 0.0], [-0.049, 2.013, 38.359]], "species": ["Pt", "Pt", "Pt", "Pt", "Pt", "Bi", "Bi", "Bi", "Bi", "Bi", "Pt", "Pt", "Pt", "Pt", "Pt", "Si", "Si", "Si", "Si", "Pt", "Pt", "Si", "Si", "Si", "Si", "Si", "Si", "Si", "Si", "Si", "Si", "Si", "Si", "Si", "Si", "Si", "Si", "Si", "Si", "Si", "Si", "Si", "Si", "Si", "Si", "Si", "Si", "Si", "Si", "Si", "Si", "Si", "Si", "Si", "Si", "Si", "Si", "Si", "Si", "Si", "Si", "Si", "Si", "Si", "Si", "Si", "Si", "Si", "Si", "Si", "Si", "Si", "Si", "Si", "Si", "Si", "Si", "Si", "Si", "Si", "Si", "Si", "Si", "Si", "Si", "Si", "Si", "Si", "Si", "Si", "Si", "Si", "Si", "Si", "Si", "Si", "Si", "Si", "Si", "Si", "Si", "Si", "Si", "Si", "Si", "Si", "Si", "Si", "Si", "Si", "Si", "Si", "Si", "Si", "Si", "Si", "Si", "Pt", "Pt", "Si", "Si", "Si", "Si", "Pt", "Pt", "Pt", "Pt", "Pt", "Bi", "Bi", "Bi", "Bi", "Bi", "Pt", "Pt", "Pt", "Pt", "Pt", "Bi", "Bi", "Bi", "Bi", "Bi", "Pt", "Pt", "Pt", "Pt", "Pt", "Bi", "Bi", "Bi", "Bi", "Bi", "Pt", "Pt", "Pt", "Pt", "Pt", "Bi", "Bi", "Bi", "Bi", "Bi"], "cartesian_positions_angstrom": [[-7.188, -10.239, -15.169], [-7.131, -5.228, -15.092], [-7.224, -0.783, -15.126], [-3.364, -3.252, -15.042], [-3.511, -7.763, -14.973], [-9.762, -9.991, -14.068], [-2.096, -0.971, -14.061], [-2.018, -5.538, -13.933], [-6.133, -7.772, -13.887], [-5.88, -2.948, -13.688], [-7.077, -5.371, -12.37], [-7.033, -10.052, -12.357], [-6.999, -0.579, -12.273], [-3.267, -3.608, -12.13], [-3.92, -7.781, -12.105], [-4.728, -5.465, -11.942], [-4.709, -10.251, -11.778], [-4.714, -0.253, -11.558], [-8.695, -3.988, -11.381], [-1.978, -0.834, -11.242], [-9.674, -9.745, -11.136], [-7.689, -2.047, -10.454], [-7.588, -8.81, -10.377], [-3.884, -2.175, -10.34], [-7.545, -6.375, -10.28], [-3.838, -6.478, -9.964], [-3.906, -8.86, -9.849], [-9.503, -5.814, -8.971], [-5.824, -2.002, -8.956], [-1.955, -1.824, -8.92], [-5.925, -9.502, -8.804], [-5.794, -5.89, -8.766], [-9.569, -9.566, -8.766], [-1.902, -3.838, -7.616], [-5.776, -0.047, -7.552], [-5.768, -3.877, -7.526], [-5.812, -11.494, -7.514], [-9.548, -7.638, -7.442], [-5.775, -7.701, -7.316], [-7.697, -7.689, -6.035], [-7.705, -3.855, -6.163], [-3.796, -7.69, -6.09], [-3.82, -3.851, -6.175], [-3.874, -0.003, -6.134], [-0.013, 0.008, -6.158], [-7.693, -5.77, -4.76], [-7.693, -1.923, -4.76], [-3.846, -5.77, -4.76], [-3.846, -1.923, -4.76], [-7.693, -9.616, -4.76], [-3.846, -9.616, -4.76], [-5.77, -9.616, -3.4], [-5.77, -5.77, -3.4], [-9.616, -9.616, -3.4], [-1.923, -5.77, -3.4], [-1.923, -1.923, -3.4], [-5.77, -1.923, -3.4], [-5.77, -7.693, -2.04], [-5.77, -3.846, -2.04], [-9.616, -7.693, -2.04], [-1.923, -3.846, -2.04], [-1.923, 0.0, -2.04], [-5.77, 0.0, -2.04], [0.0, 0.0, -0.68], [-3.846, -7.693, -0.68], [-3.846, 0.0, -0.68], [-7.693, -7.693, -0.68], [-7.693, -3.846, -0.68], [-3.846, -3.846, -0.68], [-3.846, -9.616, 0.68], [-3.846, -5.77, 0.68], [-7.693, -9.616, 0.68], [-7.693, -5.77, 0.68], [-7.693, -1.923, 0.68], [-3.846, -1.923, 0.68], [-5.77, -1.923, 2.04], [-9.616, -9.616, 2.04], [-1.923, -1.923, 2.04], [-5.77, -9.616, 2.04], [-5.77, -5.77, 2.04], [-1.923, -5.77, 2.04], [-5.77, 0.0, 3.4], [-9.616, -7.693, 3.4], [-1.923, 0.0, 3.4], [-5.77, -7.693, 3.4], [-5.77, -3.846, 3.4], [-1.923, -3.846, 3.4], [-3.846, -3.846, 4.76], [-3.846, 0.0, 4.76], [-7.693, -3.846, 4.76], [0.0, 0.0, 4.76], [-3.846, -7.693, 4.76], [-7.693, -7.693, 4.76], [-3.827, -1.933, 6.163], [-7.722, -9.615, 6.154], [-7.71, -1.931, 6.149], [-3.85, -9.611, 6.173], [-3.808, -5.768, 6.085], [-7.706, -5.768, 6.036], [-5.785, -5.779, 7.317], [-9.566, -5.723, 7.434], [-5.778, -1.964, 7.502], [-5.803, -9.567, 7.539], [-9.621, -9.656, 7.59], [-1.91, -1.916, 7.597], [-5.825, -3.959, 8.758], [-9.583, -7.622, 8.797], [-5.912, -7.566, 8.822], [-5.798, -11.467, 8.926], [-5.799, -0.124, 8.948], [-1.823, -3.9, 8.941], [-3.915, -6.865, 9.893], [-3.863, -4.464, 9.975], [-7.585, -4.449, 10.266], [-3.911, -11.425, 10.361], [-7.582, -6.881, 10.372], [-3.809, -0.018, 10.398], [-9.676, -7.705, 11.18], [-5.815, -1.047, 11.437], [-0.948, -1.833, 11.52], [-8.638, -9.799, 11.557], [-4.77, -3.287, 11.862], [-4.755, -8.124, 11.854], [-3.968, -5.713, 12.124], [-3.373, -10.008, 12.18], [-3.146, -1.487, 12.241], [-7.173, -3.434, 12.354], [-7.046, -8.141, 12.368], [-5.942, -10.585, 13.688], [-2.11, -3.607, 13.91], [-6.208, -5.758, 13.871], [-9.794, -8.019, 14.092], [-6.0, -1.059, 14.18], [-3.613, -5.8, 14.981], [-3.47, -10.314, 15.064], [-3.395, -1.274, 15.126], [-7.204, -8.334, 15.128], [-7.253, -3.367, 15.164], [-0.93, -1.167, 16.545], [-8.539, -10.432, 16.581], [-4.751, -8.115, 16.528], [-8.614, -5.776, 16.612], [-4.723, -3.539, 16.526], [-7.343, -3.508, 17.862], [-3.487, -1.216, 17.871], [-3.479, -10.446, 17.792], [-7.342, -8.085, 17.814], [-3.476, -5.796, 17.794], [-6.035, -1.209, 19.199], [-6.027, -10.394, 19.198], [-9.91, -8.098, 19.177], [-6.043, -5.791, 19.19], [-2.188, -3.509, 19.205], [-7.311, -3.533, 20.568], [-3.461, -1.2, 20.58], [-3.481, -10.426, 20.508], [-7.374, -8.107, 20.507], [-3.476, -5.772, 20.579], [-0.85, -1.184, 21.844], [-8.597, -10.457, 21.813], [-4.74, -8.065, 21.817], [-8.603, -5.793, 21.767], [-4.716, -3.471, 21.916]]}}], "notes_on_the_results": {"notes": ["in 2 of its 4 cells the two crystals have mixed, so the interface isn't abrupt: the barrier there is that of the mixed layer found, and not of the contact's own crystal and face, and the interface energy includes the heat of that reaction, as far as this thin cell and short search let it go", "the search could add or remove atoms at the chemical potentials given, as if from a reservoir, and the interface energy includes what that gained; had the two crystals been their only source, with pure elements left over, the same cells would give 0.22 J/m², or less if those elements reacted in turn"]}, "run_times": ["structure search with the learned potential PET-MAD, 5 runs (163 to 215 atoms): 475 to 1,035 s each on 16 vCPUs (AMD EPYC, Intel Xeon).", "r²SCAN relaxation in our DFT code, 4 runs (163 to 215 atoms): 305 to 474 s each on 16 vCPUs (AMD EPYC, Intel Xeon).", "r²SCAN single point in our DFT code (165 atoms): 671 s on 16 vCPUs (AMD EPYC).", "r²SCAN single point in our DFT code, 2 runs (214 to 215 atoms): 165 to 184 s each on 60 vCPUs (AMD EPYC).", "r²SCAN single point in our DFT code (163 atoms): 330 s on 16 vCPUs (Intel Xeon)."]}